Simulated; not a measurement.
{"formula": "YbPt2Si2", "space_group": "I4/mmm", "property": "relaxed structure and formation energy", "method": {"name": "r²SCAN", "program": "dft", "known_error": "On alloys and other crystals with few anions or none in our tests, it missed measured formation enthalpies by 0.05 eV per atom and volumes by 1.5% on average."}, "notes": ["A learned potential took the relaxation's first steps, and DFT finished it. No distortion of lower symmetry was looked for, except any that an order of spins or orbitals brings, so the crystal may be unstable against one.", "The values with spin–orbit coupling rest on a further run, with no atom moved. All the others leave it out.", "The hull is built from a list of measured and predicted phases of these elements, in the same method. Most of those were relaxed by a learned potential and then loosely by DFT, which in a few left the potential's cell as it was.", "In our tests the cohesive energies of 22 transition metals missed by 0.4 eV per atom on average, and a compound carries its elements' errors in proportion.", "The states at the Fermi level are averaged over about 0.1 eV.", "The formation energy is relative to fcc Yb, fcc Pt and diamond Si.", "A real form can lie above another if it is made at high pressure or temperature. DFT can also misrank two forms, as r²SCAN puts rutile above anatase, and hcp Co above bcc.", "r²SCAN binds trivalent Yb too weakly, by about 0.6 eV for each Yb atom beyond its usual error, and divalent YbCl₂ by 0.4, in our tests against measurement. It also puts Yb's filled 4f levels too high, which narrows the gap of a compound of divalent Yb or closes it.", "This is the lowest state found from seven collinear starts."], "caution": "Some of these results are doubtful; see the notes after them.", "structure": {"cell": {"a": 4.171, "c": 9.821}, "sites": [["Yb", "2a", 0, 0, 0], ["Pt", "4d", 0, 0.5, 0.25], ["Si", "4e", 0, 0, 0.3802]], "relaxed_in": "r²SCAN", "before_relaxation": {"source": "a calculated one from the Materials Project", "space_group": "I4/mmm", "cell": {"a": 4.231, "c": 9.808}, "sites": [["Yb", "2a", 0, 0, 0], ["Pt", "4d", 0, 0.5, 0.25], ["Si", "4e", 0, 0, 0.3782]]}}, "values": {"formation_energy_eV_per_atom": -1.023, "energy_above_hull_meV_per_atom": 60, "cohesive_energy_eV_per_atom": 5.57, "band_gap_eV": 0.0, "states_at_fermi_level_per_eV_per_atom": 0.79, "unenhanced_sommerfeld_coefficient_mJ_per_K2_per_mol_of_atoms": 1.85, "density_g_per_cm3": 12.04, "volume_Å3_per_atom": 17.09, "magnetic_order": "none", "formation_energy_with_spin_orbit_eV_per_atom": -1.014, "band_gap_with_spin_orbit_eV": 0.0, "states_at_fermi_level_with_spin_orbit_per_eV_per_atom": 1.2, "dimensions_of_bonding": 3, "is_polar": false, "nearest_neighbours_Å": {"Si–Si": 2.35, "Pt–Si": 2.45, "Yb–Si": 3.18}, "neighbours": {"Yb": "8 Si at 3.18 Å and 8 Pt at 3.22 Å [2 more Si at 3.73 Å]", "Pt": "4 Si at 2.45 Å, 4 Pt at 2.95 Å and 4 Yb at 3.22 Å", "Si": "1 Si at 2.35 Å, 4 Pt at 2.45 Å and 4 Yb at 3.18 Å [1 more Yb at 3.73 Å]"}, "lowest_mixture_of_other_formulas": [{"formula": "Yb2Pt3Si5", "space_group": "Ibam", "share_of_atoms": 0.5, "formation_energy_eV_per_atom": -0.961, "structure_is_by_analogy": true}, {"formula": "YbPt3Si2", "space_group": "C2/m", "share_of_atoms": 0.3, "formation_energy_eV_per_atom": -1.048, "structure_is_by_analogy": true}, {"formula": "YbPt2Si", "space_group": "Cmcm", "share_of_atoms": 0.2, "formation_energy_eV_per_atom": -1.163, "structure_is_by_analogy": true}], "energy_above_that_mixture_meV_per_atom": 4}, "notes_on_the_results": {"notes": ["In a separate calculation of its elastic constants at 0 K, a strain lowered the structure's energy, so it came out mechanically unstable. These values are for it undistorted.", "The crystal lies 60 meV per atom above another structure of this formula, one built by analogy with a form of ErPt₂Si₂, in space group P4/nmm. That structure has a formation energy of −1.083 eV per atom and 17.1 Å³ per atom, and is listed with 10 atoms in its primitive cell. On its own mesh of k-points, that structure's gap is zero in r²SCAN.", "The YbPt₂Si in the mixture lies 22 meV per atom below a measured form, which is in space group Pnma (COD 1563574).", "The relaxed crystal is itself among the listed phases, one from the Materials Project, and the Materials Project or the COD lists a sample in its space group.", "Spin–orbit coupling's change in the states at the Fermi level is so large that it may come from a sharp peak in the density of states, and is then unreliable."]}, "run_times": {"relaxation_and_ground_state": ["r²SCAN single point, 18 runs: from 6 s (5 atoms, 392 k-points, light settings) to 2.8 min (5 atoms, 1,125 k-points, spin-polarised) on 4 vCPUs (AMD EPYC), summing to 12 min.", "r²SCAN single point (10 atoms, 256 k-points, spin-polarised, light settings): 38 s on 16 vCPUs (AMD EPYC).", "r²SCAN relaxation (5 atoms, 432 k-points, 8 steps): 50 s on 4 vCPUs (AMD EPYC).", "r²SCAN single point with band energies (5 atoms, 512 k-points, bands at 284 k-points): 17 s on 4 vCPUs (AMD EPYC).", "r²SCAN single point with density of states (5 atoms, 243 k-points, 1,944-point k-mesh for the density of states): 10 s on 4 vCPUs (AMD EPYC).", "r²SCAN+SOC single point with density of states (5 atoms, 243 k-points, 1,944-point k-mesh for the density of states): 22 s on 16 vCPUs (AMD EPYC).", "Together these used 68 vCPU-minutes."]}}